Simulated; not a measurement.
{"formula": "ScPSe4", "space_group": "C2/m", "property": "one free layer's structure and bands, and the energy to peel it off the crystal", "method": {"name": "r²SCAN+rVV10, with HSE06 for the gap that is marked so", "program": "dft", "known_error": "In our tests its exfoliation energies lay within the wide scatter of measurements for three crystals and 35% under the one measurement for a fourth, the gaps of 11 monolayers were on average a fifth narrower than tunnelling spectra give on a substrate (which itself narrows them), and the ionisation energies of three dichalcogenides were within 0.15 eV of the usual values on a substrate, so that with the narrow gaps their affinities came out 0.4 to 0.6 eV too large, while wide-gap BN's ionisation energy was 1.5 eV too small. Those tests were all without HSE06."}, "notes": ["The layer's values leave out spin–orbit coupling.", "The shortest contact between the crystal's layers is Se–Se.", "The layer was relaxed with about 14 Å of vacuum between its images, keeping its symmetry, and wasn't tested for distortions or unstable vibrations. Its cell is converged to about 0.3% by its stress, with any steps made between relaxations in fixed cells.", "The space group and the ground state are the bulk crystal's, as are the sizes of the errors in the later notes, though their warnings about the method hold for the layer too."], "caution": "Some of these results are doubtful; see the notes after them.", "structure": {"free_layer": {"layer_group_in_its_standard_setting": "c2/m11", "cell": {"a": 7.052, "b": 7.052, "gamma": 111.66}, "columns": ["element", "x", "y", "height_Å"], "atoms": [["Sc", 0.2481, 0.2481, 0.0], ["Sc", 0.7519, 0.7519, 0.0], ["P", 0.7984, 0.2016, -1.209], ["P", 0.2016, 0.7984, 1.209], ["Se", 0.0941, 0.3595, -2.154], ["Se", 0.6405, 0.9059, -2.154], ["Se", 0.6048, 0.3952, -1.463], ["Se", 0.1422, 0.8578, -0.905], ["Se", 0.8578, 0.1422, 0.905], ["Se", 0.3952, 0.6048, 1.463], ["Se", 0.3595, 0.0941, 2.154], ["Se", 0.9059, 0.6405, 2.154]], "relaxed_in": "r²SCAN+rVV10"}, "bulk_crystal": {"cell": {"a": 11.754, "b": 7.956, "c": 6.62, "beta": 91.26}, "sites": [["Sc", "4g", 0, 0.2467, 0], ["P", "4i", 0.1996, 0, 0.8262], ["Se", "4i", 0.1424, 0, 0.1448], ["Se", "4i", 0.3922, 0, 0.785], ["Se", "8j", 0.1308, 0.2254, 0.6799]], "relaxed_in": "r²SCAN+rVV10", "starting_structure": "a calculated one from the Open Quantum Materials Database"}}, "values": {"exfoliation_energy_meV_per_Å2": 15.8, "exfoliation_energy_meV_per_atom": 61, "layer_band_gap_eV": 1.19, "layer_gap_is_direct": true, "layer_valence_top_at": "Γ", "layer_conduction_bottom_at": "Γ", "layer_band_gap_hse06_eV": 1.73, "layer_ionisation_energy_eV": 6.13, "layer_electron_affinity_eV": 4.94, "layer_magnetic_order": "none", "layer_thickness_between_outermost_nuclei_Å": 4.31, "layer_strain_when_freed_percent": {"least": -0.7, "greatest": -0.4}, "layer_spacing_in_the_crystal_Å": 6.62, "shortest_contact_between_layers_Å": 3.74}, "ground_state": {"method": "r²SCAN+rVV10", "program": "dft", "energy_above_hull_meV_per_atom": 0, "magnetic_order": "none"}, "notes_on_the_results": {"notes": ["Where the edges lie is less sure than the gap, since other valleys may come close.", "In HSE06, by the DFT code, at the same positions and without spin–orbit coupling, the layer's gap is 1.73 eV, direct or nearly so. The crystal's gap in HSE06 is 1.51 eV.", "The remaining notes are on the crystal's structure and ground state.", "At its size, the gap in r²SCAN+rVV10 is typically 20 to 40% too narrow, by our tests, and can be under half the real one."]}, "run_times": {"this_property": ["r²SCAN+rVV10 single point, 8 runs (12 atoms, 150 k-points): 7 to 14 s each on 16 vCPUs, summing to 91 s.", "r²SCAN+rVV10 single point, 2 runs (12 atoms, cell with vacuum): 17 s (25 k-points) and 17 s (16 k-points) on 4 vCPUs (AMD EPYC).", "r²SCAN+rVV10 relaxation in a fixed cell, 4 runs (12 atoms, 25 k-points, cell with vacuum, 5 steps): 11 to 15 s each on 16 vCPUs (AMD EPYC), summing to 51 s.", "r²SCAN+rVV10 single point with band energies, 2 runs (12 atoms, 16 k-points, cell with vacuum): 10 s (bands at 12 k-points) and 16 s (bands at 33 k-points) on 16 vCPUs (AMD EPYC).", "HSE06 single point with band energies (12 atoms, 16 k-points, bands at 1 k-point, cell with vacuum): 17 s on 32 vCPUs (AMD EPYC).", "HSE06 single point with band energies (12 atoms, 50 k-points, bands at 2 k-points): 26 s on 16 vCPUs (AMD EPYC).", "Together these used 63 vCPU-minutes."]}}